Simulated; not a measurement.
{"formula": "HgPdP2O7", "space_group": "C2/c", "property": "Seebeck coefficient against doping and temperature", "of": {"carriers": "holes"}, "method": {"name": "Boltzmann equation at a constant relaxation time, on r²SCAN's bands with spin–orbit coupling", "program": "The DFT code and BoltzTraP2 26.3.1", "known_error": "In our only tests with gaps over 1 eV in r²SCAN, on three oxides and TiCoSb, whose gaps reach 2.2 eV, it fell short of all 14 measured coefficients, typically by a third. Our checks add no k-points between the lines that a note describes, so a value can occasionally be off by several times what they show, above all where many bands cross near an edge, as in a supercell."}, "notes": ["Each mass is that of one parabolic band with as many holes and the same conductivity or Seebeck coefficient.", "While one sign of carrier conducts, the coefficient depends on how the relaxation time changes with energy, and not on its length. The second set of values has scattering in proportion to the density of states, which in doped crystals missed measurements by more, nearly always falling short, and sometimes had the wrong sign.", "Doping only moves the Fermi level in the static crystal's bands, which is crude at 10²¹ per cm³. Phonon drag and polarons are left out, and whether the crystal can be so doped or so heated isn't calculated.", "The remaining notes are on the crystal's structure and ground state.", "In our tests on compounds of Rh, Ir, Pd, Pt or Au with oxygen or a halogen, the gap in r²SCAN was typically 30 to 50% narrower than HSE06's, which may itself be too wide."], "caution": "Some of these results are doubtful; see the notes after them.", "structure": {"cell": {"a": 14.308, "b": 4.903, "c": 8.886, "beta": 101.24}, "sites": [["Hg", "4c", 0.25, 0.25, 0], ["Pd", "4a", 0, 0, 0], ["P", "8f", 0.1011, 0.3649, 0.2761], ["O", "4e", 0, 0.5208, 0.25], ["O", "8f", 0.1047, 0.2212, 0.1247], ["O", "8f", 0.1069, 0.178, 0.4143], ["O", "8f", 0.1782, 0.4181, 0.7976]], "relaxed_in": "r²SCAN", "starting_structure": "a calculated one from the Materials Project"}, "values": {"net_doping_per_cm3": [1e+18, 1e+19, 1e+20, 1e+21], "seebeck_coefficient_microvolt_per_K": {"300 K": [776, 577, 379, 178], "600 K": [812, 614, 415, 214], "900 K": [820, 634, 436, 235]}, "seebeck_coefficient_with_scattering_by_density_of_states_microvolt_per_K": {"300 K": [774, 576, 377, 174], "600 K": [801, 603, 404, 201], "900 K": [779, 625, 427, 226]}, "seebeck_coefficient_by_axis_microvolt_per_K": {"best conducting": {"300 K": [779, 580, 381, 179], "600 K": [811, 613, 414, 212], "900 K": [822, 633, 434, 234]}, "second": {"300 K": [735, 536, 339, 156], "600 K": [822, 624, 426, 232], "900 K": [813, 648, 450, 251]}, "third": {"300 K": [723, 524, 326, null], "600 K": [null, null, null, null], "900 K": [null, null, null, null]}}, "conductivity_over_relaxation_time_1e18_per_ohm_m_s": {"300 K": [0.0037, 0.037, 0.37, 3.5], "600 K": [0.0026, 0.026, 0.26, 2.5], "900 K": [0.0019, 0.019, 0.19, 1.8]}, "conductivity_over_relaxation_time_by_axis_1e18_per_ohm_m_s": {"best conducting": {"300 K": [0.01, 0.1, 1.0, 10], "600 K": [0.0074, 0.074, 0.74, 7.0], "900 K": [0.0054, 0.053, 0.53, 5.0]}, "second": {"300 K": [0.00057, 0.0057, 0.055, 0.43], "600 K": [0.00037, 0.0037, 0.036, 0.34], "900 K": [0.00029, 0.0028, 0.028, 0.27]}, "third": {"300 K": [0.00011, 0.0011, 0.011, 0.08], "600 K": [null, null, null, null], "900 K": [null, null, null, null]}}, "undoped_seebeck_coefficient_microvolt_per_K": {"900 K": -640}, "undoped_seebeck_coefficient_with_scattering_by_density_of_states_microvolt_per_K": {"900 K": -877}, "undoped_seebeck_coefficient_by_axis_microvolt_per_K": {"best conducting": {"900 K": -549}, "second": {"900 K": -938}, "third": {"900 K": -833}}, "undoped_conductivity_over_relaxation_time_1e18_per_ohm_m_s": {"900 K": 0.00038}, "undoped_conductivity_over_relaxation_time_by_axis_1e18_per_ohm_m_s": {"best conducting": {"900 K": 0.00083}, "second": {"900 K": 0.00017}, "third": {"900 K": 0.00013}}, "undoped_carriers_of_each_sign_per_cm3": {"900 K": 3.7e+16}, "fermi_level_below_the_valence_band_top_eV": {"300 K": [-0.18, -0.12, -0.06, 0.0], "600 K": [-0.41, -0.29, -0.17, -0.05], "900 K": [-0.65, -0.47, -0.29, -0.11]}, "conductivity_mass_in_electron_masses": {"300 K": [7.6, 7.6, 7.6, 8.0], "600 K": [11, 11, 11, 11], "900 K": [15, 15, 15, 16]}, "seebeck_mass_in_electron_masses": {"300 K": [8.9, 8.9, 8.8, 7.9], "600 K": [5.9, 5.9, 5.8, 5.4], "900 K": [4.6, 4.6, 4.6, 4.3]}, "highest_power_factor_over_relaxation_time_1e10_W_per_m_K2_s": {"300 K": 11, "600 K": 11, "900 K": 9.7}, "doping_at_that_power_factor_per_cm3": {"300 K": 9e+20, "600 K": 1e+21, "900 K": 1e+21}, "seebeck_coefficient_at_that_power_factor_microvolt_per_K": {"300 K": 188, "600 K": 214, "900 K": 235}, "gap_of_these_bands_eV": 1.69}, "ground_state": {"method": "r²SCAN", "program": "dft", "energy_above_hull_meV_per_atom": 0, "magnetic_order": "none"}, "notes_on_the_results": {"notes": ["The undoped crystal's own electrons and holes change the coefficient by 10 μV/K or more up to 10¹⁸ per cm³ at 900 K, and the second set's often at heavier doping and lower temperature too. Those values hang on the gap, and on giving electrons and holes the same relaxation time. r²SCAN usually makes a gap too narrow. HSE06 gives these bands a gap of 3.38 eV.", "The holes are so heavy that they may hop rather than move in bands, which the calculation assumes.", "The bands have a gap of 1.69 eV, against a gap of 1.76 eV without spin–orbit coupling.", "Within 0.3 eV of their top, the valence bands have maxima at the zone-boundary point k = (0.5, 0.5, 0) (one valley), at Γ (one valley, 0.01 eV lower), at the zone-boundary point k = (0.5, 0.5, 0) (one valley, 0.08 eV lower), at Γ (one valley, 0.15 eV lower) and further off at other points. Here k is in the reciprocal axes of the conventional cell. Valleys with a barrier of under 15 meV between them count as one. Where two bands cross, the interpolation can make the crossing look like a valley.", "The sums count the calculated bands' states within 1.2 eV of the band edges, with BoltzTraP2's limit on the Fermi function's argument (fd._FD_XMAX) set to 60. For the second set, our script finds the mean squared velocity at each energy in bins of 0.005 meV, on up to eight randomly shifted k-meshes.", "BoltzTraP2 interpolated the bands from 1,874 k-points that symmetry leaves distinct, and misses further points near the edges by about 1 meV. The crystal's lattice planes lie up to 8.7 Å apart, so each k-point near a band edge was put on a line of 16 across the zone, at right angles to those planes. As a check, the sums were repeated with lines of half as many, and with a Fourier series that is smoother from one line to the next, each time with other random shifts. That changes the given tables of Seebeck coefficients and conductivities by 4% or less, with a coefficient's size taken as at least 86 μV/K and at most 500. Any that it changes by over 5%, or doesn't give, is null, as is an axis's coefficient wherever its conductivity is. So is any mass or power factor that rests on one, or itself changes by over 10%, or whose best doping isn't settled.", "The undoped values hang on the gap, and the coefficient above all on the assumption that electrons and holes have the same relaxation time. At 900 K they hold only for a perfect crystal, since a real one's defects can outnumber so few carriers. At 300 and 600 K so few carriers cross the gap that they aren't given.", "The values without an axis are for grains of all orientations side by side. In so low a symmetry the axes are the conductivity's principal ones, which are found anew at each doping and temperature. It can conduct under 5% as well along the second and along the third as it does at best, so the coefficient there is of little use.", "The highest power factor is sought among the dopings of 10¹⁷ to 10²¹ per cm³ that give the coefficient the carriers' own sign, and leave the Fermi level within 0.5 eV of the gap. At 600 and 900 K it is still rising at one of those limits."]}, "run_times": {"this_property": ["r²SCAN+SOC single point with band energies, 2 runs (22 atoms, 36 k-points): 19 s (bands at 39 k-points) and 2.1 min (bands at 170 k-points) on 16 vCPUs.", "r²SCAN+SOC single point with band energies, 8 runs (22 atoms, 36 k-points): from 92 s to 5.0 min (both of those: bands at 213 k-points) on 16 vCPUs (Intel Xeon), summing to 29 min.", "BoltzTraP2, band interpolation and Boltzmann transport, 3 runs (22 atoms, 11 bands): from 11 s (946 irreducible k-points) to 22 s (1,874 irreducible k-points) on 4 vCPUs (AMD EPYC), summing to 51 s.", "BoltzTraP2, band interpolation and search for valleys (22 atoms, 11 bands, 177 irreducible k-points): 2 s on 4 vCPUs (AMD EPYC).", "Together these used 8.3 vCPU-hours."]}}